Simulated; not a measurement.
{"formula": "K3PtH5", "space_group": "P4/mbm", "property": "vacancy", "of": {"defect": "Pt vacancy", "charge": 0}, "method": {"name": "r²SCAN supercell, relaxed in a fixed cell", "program": "dft", "known_error": "In 25 pure metals the vacancy's energy was 0.3 eV from the measured one on average and up to 1.1 eV off, and five vacancies other than O's in compounds with a gap were 0.2 to 1.1 eV too low; no alloy or metallic compound was checked, and of magnetic compounds only two oxides, whose O vacancies were 0.3 and 0.9 eV too high."}, "notes": ["It is in a supercell of 72 atoms that repeats every 11.4 Å.", "In the compound the chemical potential of Pt is at most its element's, and wherever it is lower, the vacancy costs less by as much.", "Only the neutral defect was calculated, though in a crystal with a gap a charged one may cost less.", "The values leave out spin–orbit coupling.", "The remaining notes are on the crystal's structure and ground state.", "The gap in r²SCAN is typically 20 to 30% too narrow, by our tests."], "structure": {"cell": {"a": 7.356, "c": 5.719}, "sites": [["K", "2a", 0, 0, 0], ["K", "4h", 0.1833, 0.6833, 0.5], ["Pt", "2d", 0, 0.5, 0], ["H", "2b", 0, 0, 0.5], ["H", "8k", 0.3869, 0.8869, 0.2011]], "relaxed_in": "r²SCAN", "starting_structure": "a calculated one from the Materials Project"}, "values": {"formation_energy_with_its_atom_put_in_its_element_eV": 3.12, "the_same_with_no_atom_moved_eV": 6.67, "element_as": "fcc Pt (space group Fm-3m)", "change_of_net_moment_muB": 0.0}, "ground_state": {"method": "r²SCAN", "program": "dft", "energy_above_hull_meV_per_atom": 4, "magnetic_order": "none"}, "notes_on_the_results": {"notes": ["Relaxing moves the nearest atoms: 4 H by between 0.21 Å inwards and 0.26 Å outwards. That counts only the distance from the site, and the whole move is up to 2.60 Å. The distances that shorten by 0.4 Å or more, to under 3.6 Å, are 1 H–H from 2.35 to 0.78 Å, 1 H–K from 4.79 to 2.58 Å, 1 H–K from 4.53 to 2.65 Å, 2 H–K from 4.59 to 2.91 Å, 2 H–K from 4.73 to 3.20 Å, 1 H–H from 2.30 to 1.72 Å and 7 more, which may include new bonds.", "The crystal's gap in r²SCAN is 3.47 eV, and the vacancy leaves 2.0 electrons in it, about 0.4 eV above the valence band. Further filled levels lie up to about 0.1 eV above the valence band.", "A learned potential (PET-OMat) gave DFT its first guess. It also pushed the atoms around this vacancy to look for other minima, and the lowest that it reached in that way led DFT to the form that counts. Such a search can miss a still lower one. Five further starting structures for DFT had a new bond or two between the vacancy's anions, or one anion moved into the empty site. Those gave no clearly lower form. Also relaxed: the same site from a starting structure with bonded anions, 0.17 eV higher (its largest move is H's 0.80 Å, its shortest new contact is H–H at 0.76 Å and its highest filled level lies about 0.4 eV above the valence band); the same site from a starting structure with bonded anions, 0.28 eV higher (its largest move is H's 0.79 Å, its shortest new contact is H–H at 0.75 Å and its highest filled level lies about 0.6 eV above the valence band); the same site from its first guess, 1.08 eV higher (its largest move is H's 0.76 Å, its shortest new contact is H–H at 0.85 Å and its highest filled level lies about 2.7 eV above the valence band); the same site from a starting structure with bonded anions, 1.59 eV higher."]}, "run_times": {"this_property": ["The learned potential PET-OMat, relaxations of a supercell with a vacancy (71 atoms, 1 defect position): 96 s on 16 vCPUs (AMD EPYC).", "r²SCAN relaxation in a fixed cell, 9 runs (4 k-points): from 11 s (71 atoms, 6 steps) to 81 s (71 atoms, 9 steps) on 16 vCPUs (Intel Xeon), summing to 4.8 min.", "r²SCAN single point, 17 runs (71 atoms): from 14 s to 68 s (both of those: 4 k-points, spin-polarised) on 16 vCPUs (Intel Xeon), summing to 7.1 min.", "r²SCAN single point, 3 runs: from 6 s (18 atoms, 16 k-points) to 23 s (71 atoms, 4 k-points) on 4 vCPUs (Intel Xeon), summing to 39 s.", "Together these used 3.6 vCPU-hours.", "Its runs, timed or not, include those on the perfect crystal, but not any shared ones behind its element's energy."]}}